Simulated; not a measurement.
{"formula": "ZrVFe", "space_group": "Amm2", "property": "orbital make-up of the electronic states", "method": {"name": "r²SCAN, with Löwdin's projections of the states", "program": "our DFT code", "known_error": "In our tests on 61 crystals, our DFT code and VASP agreed within 0.05 eV on a centre and 1 point on a share nine times in ten, but another choice of orbitals often changes a share by 10 to 60% of itself, and typically moves a centre by 0.1 eV, or by 0.3 for an early metal's d and 0.7 for a metal's p."}, "notes": ["Our DFT code projects the states on free atoms' orbitals, made orthogonal by Löwdin's method, and our own script averages over energy, so counts and shares are approximate.", "A shell's centre is the mean energy of the middle 80% of its filled states, over all its element's atoms, and its marks are the means around their 10% and 90% points. Its count includes its share of the bonds, so a formally empty shell has one too.", "Energies are from the Fermi level, and states are counted down to −12 eV, or −17 for Zr 4d and V 3d. A shell may have gaps between its marks, so its centre is a mean and needn't be a level. Weight in a distant band can pull a mark far out, and the centre too.", "Densities of states are of both spins, and are converged to about 5%, except beside narrow peaks and in dips. Those at the Fermi level are averaged over about 0.1 eV, so beside a steep edge they take in its tail.", "The rest of the states lies in shells that aren't named, such as most elements' outer s, or in no orbital, as between the atoms. Most metals' empty p shells aren't projected on, so their neighbours' counts and shares take in part of that weight.", "The remaining notes are on the crystal's structure and ground state.", "r²SCAN puts the magnetic metals Cr, Fe and Co too low in energy beside many of their compounds, so one that has been made can seem unstable, most of all where that element is among its competing phases.", "r²SCAN can give a metal moments that are too large, or that the real one lacks, and can choose the wrong order."], "structure": {"cell": {"a": 8.362, "b": 5.129, "c": 8.799}, "sites": [["Zr", "4c", 0.1904, 0, 0], ["Zr", "4c", 0.3172, 0, 0.3319], ["V", "4c", 0.2545, 0, 0.6652], ["V", "4d", 0, 0.2447, 0.2563], ["Fe", "2a", 0, 0, 0.5025], ["Fe", "2b", 0.5, 0, 0.8362], ["Fe", "4e", 0.5, 0.2446, 0.0811]], "relaxed_in": "r²SCAN", "starting_structure": "a calculated one from the Materials Project"}, "values": {"filled_shells": {"Zr 4d": {"electrons_per_atom": 3.2, "centre_eV": -1.77, "lower_mark_eV": -3.8, "upper_mark_eV": -0.4}, "V 3d": {"electrons_per_atom": 3.9, "centre_eV": -1.51, "lower_mark_eV": -3.2, "upper_mark_eV": -0.4}, "Fe 3d": {"electrons_per_atom": 6.7, "centre_eV": -2.47, "lower_mark_eV": -3.9, "upper_mark_eV": -0.9}}, "states_at_the_fermi_level_per_eV_per_atom": 0.76, "mean_states_per_eV_per_atom_in_ranges_from_the_fermi_level": {"−1.5 to 0 eV": 1.37, "−0.3 to 0 eV": 0.77, "0 to 0.3 eV": 0.79, "0 to 1.5 eV": 1.11}, "shares_at_the_fermi_level_percent": {"V 3d": 39, "Zr 4d": 26, "Fe 3d": 21, "the rest": 13}, "states_at_the_fermi_level_per_eV_per_atom_of_its_element": {"Zr 4d": 0.6, "V 3d": 0.89, "Fe 3d": 0.49}}, "ground_state": {"method": "r²SCAN", "program": "our DFT code", "energy_above_hull_meV_per_atom": 11, "magnetic_order": "ferrimagnetic"}, "notes_on_the_results": {"notes": ["Within 1.5 eV of the Fermi level the density of states, per eV and atom and averaged over about 0.1 eV, is highest (1.95) at −1.25 eV. It stays above half of that from −1.88 to −0.28 eV, which reaches beyond those 1.5 eV. Within 1.5 eV of the Fermi level it is lowest (0.70) at −0.10 eV.", "The remaining notes are on the crystal's structure and ground state.", "The crystal lies 11 meV per atom above another structure of this formula, one from Alexandria in space group Imma."]}, "run_times": {"this_property": ["Our DFT code, r²SCAN single point with density of states (12 atoms, 320 k-points, 1,800-point k-mesh for the density of states, spin-polarised): 2.5 min on 16 vCPUs (AMD EPYC)."]}}